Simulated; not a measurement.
{"formula": "Y2CoGaC", "space_group": "P4/mmm", "property": "magnetocrystalline anisotropy and orbital moments", "method": {"name": "r²SCAN with spin–orbit coupling, in the projected form, by second variation, summed by tetrahedra", "program": "dft", "known_error": "On 20 ferromagnetic metals in our tests, given their measured structures and orders, it had the measured easy direction for 16 and the anisotropy constant within a factor of two for 10, but another order can reverse its sign. r²SCAN has no unique form for spins that can tilt. On 60 random magnets with small cells, in the DFT code but with smearing, older PAW data and coarser k-meshes, the spin–orbit part in its multicollinear form, which we trust less, differed from the projected form's by a median of 21%, and had the other sign for 6. In the projected form, second variation came within 10% of self-consistent runs for 56 of the 58 of those that had both."}, "notes": ["In the calculated order, spins are opposed in all of the Co–Co pairs at 3.65 Å and in none at 5.01 Å. The real crystal's pattern can be another.", "The anisotropy is for 0 K, and includes the dipolar energy. We haven't tested the orbital moments against measurements.", "The remaining notes are on the crystal's structure and ground state.", "r²SCAN puts the magnetic metals Cr, Fe and Co too low in energy beside many of their compounds, so one that has been made can seem unstable, most of all where that element is among its competing phases.", "r²SCAN can give a metal moments that are too large, or that the real one lacks, and can choose the wrong order."], "values": {"anisotropy_constant_MJ_per_m3": 0.49, "anisotropy_energy_meV_per_magnetic_atom": 0.28, "easy_axis": "c", "direction_is_clear_of_the_k_point_error": true, "orbital_moments_μB": {"spins along c": {"Co": 0.079, "Ga": -0.002}, "spins along a": {"Co": 0.055, "Ga": -0.001}}}, "structure": {"cell": {"a": 5.011, "c": 3.652}, "sites": [["Y", "2e", 0, 0.5, 0.5], ["Co", "1a", 0, 0, 0], ["Ga", "1c", 0.5, 0.5, 0], ["C", "1b", 0, 0, 0.5]], "relaxed_in": "r²SCAN", "starting_structure": "a calculated one from the Alexandria database"}, "ground_state": {"method": "r²SCAN", "program": "dft", "energy_above_hull_meV_per_atom": 60, "magnetic_order": "antiferromagnetic"}, "notes_on_the_results": {"notes": ["Spin–orbit coupling is added to the collinear state by second variation. In r²SCAN the spin moments within atomic spheres are Co ±1.48, Ga ±0.07 μB.", "The easy axis is c. Spins at right angles to it, along a, cost 0.283 meV per magnetic atom more, so K = 0.49 MJ/m³, to within about 0.01 from the k-points and how they are summed.", "In meV per magnetic atom, the energy along a less that along c is made of +0.291 from spin–orbit coupling in second variation with smearing, +0.004 from removing the smearing and −0.012 from the dipolar fields between the atoms (without a sample's shape). Half the change in each element's spin–orbit energy is Y +0.032, Co +0.269, Ga −0.009, C −0.005. That splits what two elements cause together equally between them, and would add up to the first part if second order were exact.", "Orbital moments are means over a site's atoms, projected on orthogonalised (Löwdin) atomic orbitals, in second variation, and positive where parallel to the atom's spin.", "The dipolar part is summed over the spin density of the run without spin–orbit coupling. It leaves out each atom's field on itself, taking an atom to be all the points that lie nearest to it. With touching spheres as the atoms, it would be −0.016 meV per magnetic atom, in place of −0.012.", "In its projected form, r²SCAN sees the spin density only along the direction that is being tested, so a tilt of the spins away from that direction has no exchange field.", "The finest k-mesh has 1,728 points. The directions' energies are summed on it by tetrahedra, which have no smearing but converge more slowly with the k-mesh. The density, the spin and orbital moments and the elements' shares have a Gaussian smearing of 0.1 eV. The PAW data and the cutoff, of 561 eV, are the defaults of the DFT code."]}, "run_times": {"this_property": ["r²SCAN single point (10 atoms, 216 k-points, spin-polarised): 20 s on 4 vCPUs (Intel Xeon).", "NumPy and SciPy, dipolar sum over the spin density: 8 s on 4 vCPUs (Intel Xeon).", "r²SCAN single point with force-theorem magnetic anisotropy, continued from the converged state (10 atoms, 216 k-points, 1,728-point k-mesh for the non-self-consistent bands, spin-polarised): 3.0 min on 4 vCPUs (Intel Xeon).", "Together these used 14 vCPU-minutes."]}}